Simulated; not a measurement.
{"property": "core-level binding energies and their shifts (XPS)", "surface": "bare Ru(0001)", "species": "What this step leaves on the surface.", "step": "Dissociative adsorption, on bare Ru(0001): MoO₂Cl₂ dissociates at its bond to Cl", "equation": "MoO₂Cl₂ → MoO₂Cl* + Cl*", "notation": "A star marks what is bound to the surface.", "molecules": ["MoO₂Cl₂, dichlorodioxomolybdenum"], "structure_from": "r²SCAN+rVV10 in our DFT code relaxed it, after a search with a learned potential. In that functional the step's energy is -4.21 eV, where a negative one is downhill. That doesn't show that the step occurs, and the product may have lower forms.", "series": ["Core levels after a step on several surfaces: MoO₂Cl₂ dissociates at its bond to Cl, changing the surface", "Core levels after a step on bare Ru(0001): a precursor of Mo dissociates at its bond to Cl, changing the rest of the precursor", "Core levels after a step on bare Ru(0001): MoO₂Cl₂ dissociates at its bond to L, changing which ligand L reacts", "Core levels after a step on bare Ru(0001): MoO₂Cl₂ loses one Cl after another, the first as it arrives from the gas, changing the number of ligands already lost"], "slab": "The slab was cut from the bulk crystal, with 4 atomic layers. The lowest 2 are held at the bulk's places. Here its cell has 64 Ru, Mo, 2 O and 2 Cl in all, on 1.01 nm², which makes 0.99 of the added species per nm².", "definition": "A binding energy is the energy that takes one electron out of that atom's core shell, with the other electrons relaxed and the nuclei held, as in the main line of an X-ray photoelectron spectrum (XPS). It counts from the Fermi level. For a shift from a gas, the clean face's work function is added. A shift is this line less the other, so that a positive one is a higher binding energy. Its initial-state part is the change in the depth of the shell's Kohn–Sham level without a hole, and its final-state part is the rest, which is negative where the hole is better screened. Satellites, multiplets and vibrations are left out.", "method": "Plane-wave PAW DFT in VASP 6.6.1, in r²SCAN, RPBE and PBEsol, all on that one structure, with a cutoff of 450 eV, real-space projectors, Gaussian smearing of 0.15 eV, a shifted 3×3 mesh, and the Coulomb kernel cut off across the vacuum. The PAW files are Ru, Mo_sv, O and Cl_GW. Each energy is the difference of two self-consistent total energies, with and without the hole (ΔSCF). The hole is spherical and has no spin, and the rest of the core is frozen. The runs have no spin. The electron goes to the Fermi level. Our own classical correction, for a charge and its mirror image with the calculated dipole, takes out the repulsion of the hole's periodic images. Charges are Bader's, from critic2, and count the hole's own. They're only a rough guide to a shift, since a hole makes its atom's basin swell, and the border between two atoms of one element moves easily. So a species' gain of Bader electrons overstates what the hole draws from the slab, most of all where its atom is bonded to the surface. A bond here is a distance within about 0.4 Å of the sum of two covalent radii.", "scale": "The calculation gives only differences, so each functional is made to match one measured line of each element, which no shift depends on: Mo 3d5/2 at 227.9 eV from the Fermi level in molybdenum (as given by the X-Ray Data Booklet); Cl 2p3/2 at 207.39 eV in HCl gas (as given by Beach, 1985); O 1s at 539.9 eV in H2O gas (as given by Ozaki et al., 2016); Ru 3d5/2 at 280 eV from the Fermi level in ruthenium (as given by the X-Ray Data Booklet).", "known_errors": "Our lab check was on faces of metals, clean and with atoms or small molecules. r²SCAN missed 19 measured shifts of the substrate's own top atoms by 0.07 eV on average, or 20% of their mean size (RPBE by 0.06 eV and PBEsol by 0.06 eV), and by 0.1 at most, and had the right sign in 15 of the 15 of 0.2 eV or more. It missed 34 binding energies by 0.20 eV on average, or 0.05% (RPBE by 0.26 eV and PBEsol by 0.27 eV), and by 0.7 at most. In a change of those from one species or surface to another it missed by 0.29 eV, or 23% of the changes' mean size. That met our own marks. It had no case like this one, with such a species on this sort of substrate, so these values' errors may be larger. A transition metal's own line in a compound is less sure: r²SCAN missed 6 measured shifts of Ti, Cr, Fe and Co between gases by 0.45 eV on average, or 18% (HSE06 by 0.30 eV). The scale of Mo is set in a metallic crystal, and carries over to other materials less well. On such scales r²SCAN's binding energies of gases were off from measurements by -0.1 to +0.1 eV for Sn, -1.2 to -0.3 eV for Ti, -1.1 to -0.3 eV for Cr, +0.3 to +0.4 eV for Fe and +0.2 to +0.9 eV for Co (at most 0.3%), and no other element was tested. A distance between such a line and another element's has that error too, and shifts between like compounds should be surer. On the molecules by which we chose the PAW files, r²SCAN's shifts differed on average from those of all-electron PySCF, whose whole core relaxes, by 0.17 eV for Mo (3%; 4 molecules; 0.04 eV in the final-state part alone), 0.09 eV for Cl (3%; 7 molecules; 0.03 eV in the final-state part alone), 0.03 eV for O (2%; 8 molecules; 0.05 eV in the final-state part alone) and 0.34 eV for Ru (5%; 3 molecules; 0.07 eV in the final-state part alone). In tests on Al, Cu or Ru, a line moved by 0.02 eV on average and 0.07 at most with the holes twice as far apart, at the same coverage (6 holes, in PBEsol); by 0.01 eV on average and 0.02 at most with a finer k-mesh (6 holes, in PBEsol); by 0.04 eV on average and 0.14 at most with a cutoff of 600 eV and exact projectors (6 holes, in r²SCAN). At the top of a tall species the holes' distance moved one by 0.11 eV. No thicker slab of a metal was tested. No shift of a surface species from a free molecule was checked against measurements, and such a one also has the error of the face's vacuum level. The lines are for this coverage, and include the field of the species in the other cells. In three PBEsol tests outside metals, a quarter of the coverage moved a line by 0.14 to 0.37 eV, or 14 to 27% of the species' change to the vacuum level. A line also depends on its structure: bonds 0.02 Å shorter moved one molecule's Hf 4f by 0.22 eV.", "substrate": {"about": "Its own lines are of a hole in a supercell of 96 atoms of the bulk crystal, at the slab's calculated lattice. The scales' crystals have lattices of their own, so even a pure metal's line can differ a little from the one that sets its scale.", "binding_energy_eV": {"Ru 3d5/2": {"r²SCAN": 279.99, "RPBE": 280.0, "PBEsol": 279.99}}, "clean_face's_work_function_eV": {"r²SCAN": 5.05, "RPBE": 4.87, "PBEsol": 5.17}, "work_function_with_the_species_in_r²SCAN_eV": 5.28}, "lines": [{"line": "Mo 3d5/2", "atom": "Mo1", "which_is": "Mo in ClMoO2, bonded to 2 O and Cl, and to Ru of the surface", "atoms_like_it_with_itself": 1, "bond_lengths_ang": {"O": [1.78, 1.78], "Cl": [2.27], "surface Ru": [2.48]}, "height_over_the_clean_face's_outermost_heavy_atom_ang": 2.1, "binding_energy_eV": {"r²SCAN": 229.41, "RPBE": 229.25, "PBEsol": 229.22}, "shifts": [{"from": "free MoO2Cl2's Mo bonded to 2 O and 2 Cl", "eV": {"r²SCAN": -5.16, "RPBE": -5.04, "PBEsol": -4.75}, "initial-state_part_in_r²SCAN_eV": -1.35, "final-state_part_in_r²SCAN_eV": -3.81}], "in_r²SCAN": {"bader_charge_without_and_with_the_hole_e": [1.84, 1.4], "species'_gain_of_bader_electrons_with_the_hole": 1.17, "correction_for_the_hole's_images_already_included_eV": 0.0}}, {"line": "Cl 2p3/2", "atom": "Cl2", "which_is": "Cl, bonded to 3 Ru of the surface", "atoms_like_it_with_itself": 1, "bond_lengths_ang": {"surface Ru": [2.45, 2.48, 2.48]}, "height_over_the_clean_face's_outermost_heavy_atom_ang": 1.9, "binding_energy_eV": {"r²SCAN": 198.79, "RPBE": 198.86, "PBEsol": 198.92}, "shifts": [{"from": "free MoO2Cl2's Cl bonded to Mo", "eV": {"r²SCAN": -2.71, "RPBE": -2.7, "PBEsol": -2.48}, "initial-state_part_in_r²SCAN_eV": 0.3, "final-state_part_in_r²SCAN_eV": -3.01}], "in_r²SCAN": {"bader_charge_without_and_with_the_hole_e": [-0.45, -0.01], "species'_gain_of_bader_electrons_with_the_hole": 0.63, "correction_for_the_hole's_images_already_included_eV": -0.01}}, {"line": "O 1s", "atom": "O3", "which_is": "O in ClMoO2, bonded to Mo, and to Ru of the surface", "atoms_like_it_with_itself": 2, "bond_lengths_ang": {"Mo": [1.78], "surface Ru": [2.06]}, "height_over_the_clean_face's_outermost_heavy_atom_ang": 2.1, "binding_energy_eV": {"r²SCAN": 529.96, "RPBE": 530.01, "PBEsol": 530.2}, "shifts": [{"from": "free MoO2Cl2's O bonded to Mo", "eV": {"r²SCAN": -3.39, "RPBE": -3.37, "PBEsol": -3.09}, "initial-state_part_in_r²SCAN_eV": -0.43, "final-state_part_in_r²SCAN_eV": -2.96}], "in_r²SCAN": {"bader_charge_without_and_with_the_hole_e": [-0.89, -0.64], "species'_gain_of_bader_electrons_with_the_hole": 0.84, "correction_for_the_hole's_images_already_included_eV": 0.0}}, {"line": "Cl 2p3/2", "atom": "Cl4", "which_is": "Cl in ClMoO2, bonded to Mo", "atoms_like_it_with_itself": 1, "bond_lengths_ang": {"Mo": [2.27]}, "height_over_the_clean_face's_outermost_heavy_atom_ang": 3.8, "binding_energy_eV": {"r²SCAN": 198.44, "RPBE": 198.47, "PBEsol": 198.46}, "shifts": [{"from": "free MoO2Cl2's Cl bonded to Mo", "eV": {"r²SCAN": -3.06, "RPBE": -3.08, "PBEsol": -2.94}, "initial-state_part_in_r²SCAN_eV": -0.74, "final-state_part_in_r²SCAN_eV": -2.32}], "in_r²SCAN": {"bader_charge_without_and_with_the_hole_e": [-0.53, 0.04], "species'_gain_of_bader_electrons_with_the_hole": 0.73, "correction_for_the_hole's_images_already_included_eV": -0.09}}, {"line": "Ru 3d5/2", "atom": "Ru5", "which_is": "surface Ru bonded to 9 Ru, and to Mo of the species", "atoms_like_it_with_itself": 1, "bond_lengths_ang": {"Ru": "2.60 to 2.82", "species Mo": [2.48]}, "height_over_the_clean_face's_outermost_heavy_atom_ang": 0.0, "binding_energy_eV": {"r²SCAN": 279.74, "RPBE": 279.73, "PBEsol": 279.73}, "shifts": [{"from": "the substrate's own line", "eV": {"r²SCAN": -0.26, "RPBE": -0.26, "PBEsol": -0.26}, "initial-state_part_in_r²SCAN_eV": -0.26, "final-state_part_in_r²SCAN_eV": 0.0}], "in_r²SCAN": {"bader_charge_without_and_with_the_hole_e": [-0.2, -0.48], "correction_for_the_hole's_images_already_included_eV": 0.0}}, {"line": "Ru 3d5/2", "atom": "Ru6", "which_is": "surface Ru bonded to 9 Ru, and to Cl of the species", "atoms_like_it_with_itself": 3, "bond_lengths_ang": {"Ru": "2.56 to 2.74", "species Cl": [2.48]}, "height_over_the_clean_face's_outermost_heavy_atom_ang": 0.0, "binding_energy_eV": {"r²SCAN": 279.72, "RPBE": 279.74, "PBEsol": 279.76}, "shifts": [{"from": "the substrate's own line", "eV": {"r²SCAN": -0.27, "RPBE": -0.26, "PBEsol": -0.23}, "initial-state_part_in_r²SCAN_eV": -0.22, "final-state_part_in_r²SCAN_eV": -0.05}], "in_r²SCAN": {"bader_charge_without_and_with_the_hole_e": [0.1, -0.19], "correction_for_the_hole's_images_already_included_eV": 0.0}}, {"line": "Ru 3d5/2", "atom": "Ru7", "which_is": "surface Ru bonded to 9 Ru, and to O of the species", "atoms_like_it_with_itself": 2, "bond_lengths_ang": {"Ru": "2.58 to 2.82", "species O": [2.06]}, "height_over_the_clean_face's_outermost_heavy_atom_ang": 0.1, "binding_energy_eV": {"r²SCAN": 279.9, "RPBE": 279.9, "PBEsol": 279.92}, "shifts": [{"from": "the substrate's own line", "eV": {"r²SCAN": -0.1, "RPBE": -0.09, "PBEsol": -0.07}, "initial-state_part_in_r²SCAN_eV": -0.05, "final-state_part_in_r²SCAN_eV": -0.05}], "in_r²SCAN": {"bader_charge_without_and_with_the_hole_e": [0.17, -0.14], "correction_for_the_hole's_images_already_included_eV": 0.0}}], "agreement_of_the_functionals": {"shifts_whose_sign_they_agree_on": 6, "shifts_whose_sign_they_disagree_on": 0, "other_shifts_within_0.1_eV_of_zero_in_one_or_more": 1, "their_mean_span": "0.16 eV, or 8% of the shifts' mean size"}, "clean_face's_top_atoms'_binding_energies_in_r²SCAN_eV": ["Ru bonded to 9 Ru, 0.0 Å deep: 279.65", "Ru bonded to 12 Ru, 2.0 Å deep: 280.16"], "structure": {"about": "In Å, with z along the outward normal. The atoms with lines are numbered, and the rest of the species and the slab's nearest atoms follow.", "cell_ang": [[10.788, 0.0, 0.0], [-5.394, 9.343, 0.0], [0.0, 0.0, 21.0]], "atoms": ["Mo1 0.00 0.00 0.00", "Cl2 -2.48 3.30 -0.22", "O3 0.28 1.76 -0.03", "Cl4 -1.40 -0.71 1.64", "Ru5 -1.13 -0.65 -2.11", "Ru6 -1.10 4.07 -2.14", "Ru7 0.28 1.79 -2.09", "O 1.60 -0.77 -0.02", "Ru 1.68 -0.66 -2.09", "Ru -3.78 4.06 -2.14", "Ru -2.47 1.74 -2.14", "Ru -2.43 4.85 -4.19", "Ru -1.08 2.50 -4.18", "Ru 1.61 2.50 -4.19", "Ru 0.27 4.84 -4.19", "Ru -1.08 -2.17 -4.21", "Ru -2.44 0.16 -4.20", "Ru 0.25 0.16 -4.19", "Ru -2.43 -2.93 -2.14", "Ru -3.78 -0.63 -2.14", "Ru 1.64 4.08 -2.15", "Ru -2.42 6.41 -2.16", "Ru 0.25 -2.97 -2.15", "Ru 0.28 6.41 -2.14", "Ru 3.00 1.75 -2.15", "Ru 4.33 -0.61 -2.15"]}, "run_times": ["the ground state of a slab in VASP, in PBEsol and then RPBE and then r²SCAN (69 atoms): 2,071 s on 16 vCPUs (AMD EPYC).", "a core hole of a slab in VASP, in PBEsol and then RPBE and then r²SCAN, 7 runs (69 atoms): 1,332 to 2,157 s each on 16 vCPUs (AMD EPYC)."]}